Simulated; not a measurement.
{"formula": "CaLa3Ni", "space_group": "C2/m", "property": "magnetic ground state among collinear orders", "method": {"name": "r²SCAN", "program": "dft", "known_error": "On metals with no moment on V to Ni or in an f shell in our tests, it told rightly whether a magnet has a net moment or is an antiferromagnet in 4 of 7, gave moments to 7 of 18 that have no magnetic order, and made weak magnets' moments several times too large. Its competing phases and elements may have used any of our builds. Put on one zero, their energies agreed within 0.13 meV per atom in nine of ten, but about one magnetic run in fifty ended in another state."}, "notes": ["The moments are spins alone, and a site's is that within a sphere whose radius is about 0.4 of its atom's shortest bond.", "A label such as La1 counts that element's sites, in the structure's order."], "caution": "Some of these results are doubtful; see the notes after them.", "structure": {"cell": {"a": 16.312, "b": 3.99, "c": 12.752, "beta": 124.45}, "sites": [["Ca", "4i", 0.1063, 0, 0.4519], ["La", "4i", 0.0817, 0, 0.9431], ["La", "4i", 0.3468, 0, 0.7686], ["La", "4i", 0.3471, 0, 0.2391], ["Ni", "4i", 0.2662, 0, 0.9516]], "relaxed_in": "r²SCAN", "starting_structure": "a calculated one from the Alexandria database"}, "values": {"magnetic_order": "ferrimagnetic", "kind_of_order_is_decided_in_this_method": false, "net_moment_μB_per_formula_unit": 0.16, "magnetisation_T": 0.011, "site_moments_μB": {"La1": -0.07, "La2": 0.03, "La3": 0.1}, "spin_polarisation_at_fermi_level_percent": -4, "list_of_orders": [{"order": "weak moments", "energy_meV_per_magnetic_atom": 0}, {"order": "parallel spins", "energy_meV_per_magnetic_atom": 5.4}, {"order": "no moments", "energy_meV_per_magnetic_atom": 23}]}, "ground_state": {"method": "r²SCAN", "program": "dft", "energy_above_hull_meV_per_atom": 48}, "notes_on_the_results": {"notes": ["A rougher run with slight opposed spins ended close enough in energy to parallel spins that those may not be the lowest, so the kind of order isn't decided.", "By their coarse meshes of k-points, the list's energies can be several meV off.", "The polarisation is averaged over about 0.1 eV, and is negative since it favours the minority spin.", "Spins are parallel out to 3.69 Å, and opposed in all of the La1–La3 pairs at 3.71 Å and in all at 3.81 Å. DFT often gives a metal weak moments that the real one lacks, so this one's may not be real.", "This is the lowest state found from ten collinear starts. The list's distances and energies, per magnetic atom, are from rougher runs with fewer k-points, on the structure relaxed from parallel spins. With the two compared states relaxed and with the full k-points, the best other state whose large spins aren't parallel, which has no moments, lies 20 meV per magnetic atom higher. One rougher run, whose opposed spins are slight within the atomic spheres, ended 7.2 meV per magnetic atom above parallel spins, and isn't counted among the other states. So parallel spins may lead by less or not at all. The atoms that count as magnetic here are 2/3 of the La."]}}